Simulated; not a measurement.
{"material": "amorphous Si₉₄Al₆ oxynitride with 63% N", "family": "silicate glasses and oxynitrides", "design": {"base": "Si", "second": "Al", "second_percent": 6, "third": null, "third_percent": 0, "fourth": null, "fourth_percent": 0, "nitrogen": 63}, "nominal_atomic_percent": {"Al": 2.4, "N": 37.78, "O": 22.19, "Si": 37.63}, "method": "One cell of this glass, which learned potentials quenched from the melt and DFT then relaxed. One cell's values scatter about the glass's. Springs kept the hot anions from pairing. So fast a quench leaves more disorder than a real glass has, and the composition may really crystallise or unmix. VASP then calculated the cells in r²SCAN+rVV10 at one k-point, without spin. A cell counts as relaxed if no force is over 0.15 eV/Å. A learned potential proposes how the ions follow a strain or a field, and directions in which it slides are pinned. That can leave one cell's modulus a fifth too high. The moduli are Voigt's averages, an upper bound. Neighbours are counted within 1.32 times the cation's usual distance to its three nearest anions, and their means are over the cations. The mean bond length averages each kind of bond's median. The formation energy is from the elements' crystals and molecules, whose runs had their own cutoff and k-meshes, with no correction. The electrons' responses are plain r²SCAN's. The spectrum is of independent electrons on a finer mesh, with the empty bands raised by HSE06's shift. Tauc's line is fitted where α is 30,000 to 200,000 per cm, and no gap is given where it ends well below the cells' lowest transitions. The index is at 633 nm, from ε∞ in a finite field, with that spectrum's dispersion.", "check_against_measurements": {"summary": "Against measurements on dense films and bulk glasses of oxides and oxynitrides, this method's mean error, and its root-mean-square error in a change, were: density 1% low and 5% (45 cases); Young's modulus 18% low and 21% (29 cases); index 1% high and 3% (34 cases); dielectric constant κ 3% low and 37% (76 cases); Tauc gap 13% low and 23% (31 cases, and 1 with no value). Over amorphous materials of all sorts, they were 1% high and 2% for 50 bond lengths, and 1% high and 13% for 53 coordination numbers. No formation energy or thermal conductivity was compared.", "properties": {"density": {"bar": "met", "least_change_taken_as_resolved": "12%"}, "Young's modulus": {"bar": "missed, with an error in a change of 21% (23% among films), against a bar of 11% and 64% for predicting no change", "least_change_taken_as_resolved": "26%"}, "refractive index": {"bar": "missed, with an error in a change of 4.1% among films, against a bar of 3.5% and 19% for predicting no change", "least_change_taken_as_resolved": "7%"}, "dielectric constant κ": {"bar": "missed, with an error in a change of 37% (45% among films), against a bar of 15% and 90% for predicting no change", "least_change_taken_as_resolved": "45%"}, "Tauc gap": {"bar": "missed, with an error in a change of 23%, against a bar of 9% and 39% for predicting no change", "least_change_taken_as_resolved": "26%"}, "mean bond length": {"bar": "missed, with an error in a change of 2.7% among films, against a bar of 2% and 22% for predicting no change", "least_change_taken_as_resolved": "4%"}, "mean coordination number": {"bar": "missed, with an error in a change of 13% (15% among films), against a bar of 10% and 69% for predicting no change", "least_change_taken_as_resolved": "17%"}}}, "atoms_in_the_cell": {"Al": 2, "N": 38, "O": 22, "Si": 38}, "density_g_per_cm3": 2.938, "youngs_modulus_gpa": 203.091, "mean_coordination": 4.05, "mean_bond_length_angstrom": 1.722, "formation_energy_ev_per_atom": -1.688, "static_dielectric_constant": 7.389, "refractive_index": 1.872, "tauc_gap_ev": 5.158, "bulk_modulus_gpa": 127.38, "shear_modulus_gpa": 82.272, "electronic_dielectric_constant": 3.426, "hse06_gap_between_levels_at_gamma_ev": 4.77, "failures": [], "structure_from_the_learned_potential": {"cubic_cell_side_angstrom": 10.454, "positions_angstrom": {"Al": [[4.871, 7.325, 1.528], [1.762, 9.261, 9.599]], "N": [[5.354, 6.347, 2.965], [2.142, 7.485, 9.583], [6.012, 8.031, 0.268], [3.015, 9.597, 3.499], [8.965, 6.839, 5.048], [1.776, 5.137, 0.569], [6.238, 4.991, 8.991], [3.664, 4.027, 2.144], [7.718, 9.25, 4.532], [4.468, 5.968, 0.11], [8.802, 4.48, 9.623], [10.418, 6.161, 8.188], [0.021, 0.496, 7.896], [3.368, 2.048, 4.367], [2.245, 9.881, 0.793], [3.132, 2.464, 7.174], [3.951, 3.309, 9.85], [1.191, 1.022, 2.952], [6.649, 10.222, 1.982], [10.094, 3.672, 1.481], [9.9, 6.629, 0.5], [9.363, 1.579, 10.261], [8.554, 8.856, 1.639], [7.39, 2.487, 8.243], [3.336, 5.092, 4.757], [6.098, 6.046, 5.724], [2.71, 10.195, 6.158], [0.012, 9.518, 5.203], [7.705, 10.053, 9.334], [1.875, 2.34, 0.835], [6.425, 8.625, 6.933], [7.784, 7.168, 9.005], [0.92, 1.42, 5.653], [0.506, 4.972, 5.621], [4.202, 7.645, 5.438], [8.354, 4.818, 6.947], [3.074, 7.456, 1.712], [4.118, 1.13, 1.805]], "O": [[9.018, 2.136, 6.077], [7.179, 0.451, 6.615], [1.445, 3.614, 3.325], [4.964, 7.097, 8.22], [2.938, 0.825, 9.386], [6.497, 2.643, 5.573], [9.178, 0.618, 3.389], [1.367, 7.075, 4.778], [6.094, 4.237, 1.117], [2.406, 6.251, 7.136], [0.628, 8.472, 2.214], [5.405, 4.052, 3.817], [0.018, 5.865, 2.91], [0.135, 3.365, 7.728], [6.366, 1.698, 0.281], [7.873, 4.431, 4.276], [6.696, 2.136, 2.926], [5.217, 1.113, 8.521], [1.242, 8.706, 7.73], [10.306, 9.29, 10.066], [8.966, 8.717, 7.085], [5.117, 10.118, 5.016]], "Si": [[2.806, 3.738, 0.671], [5.856, 1.26, 1.79], [6.667, 1.232, 9.21], [10.451, 6.187, 4.474], [0.866, 2.567, 2.198], [2.8, 6.521, 0.326], [5.991, 6.745, 9.463], [0.258, 5.333, 1.408], [7.163, 9.196, 0.661], [2.865, 0.943, 0.578], [1.427, 7.055, 8.14], [6.745, 3.247, 4.114], [6.538, 9.762, 5.672], [2.715, 1.526, 5.907], [9.042, 8.544, 5.437], [5.188, 4.44, 10.169], [3.681, 9.254, 5.066], [3.808, 2.02, 8.579], [3.052, 3.691, 3.737], [9.423, 3.162, 0.037], [10.391, 1.954, 6.946], [8.063, 9.918, 2.966], [9.204, 6.204, 9.442], [10.118, 4.827, 7.096], [7.517, 2.003, 6.615], [2.059, 5.805, 5.616], [0.153, 0.524, 4.246], [7.602, 4.193, 8.397], [3.008, 0.854, 3.187], [5.392, 7.32, 6.681], [7.742, 5.585, 5.493], [5.167, 4.765, 2.35], [4.755, 6.179, 4.564], [9.542, 0.224, 9.366], [7.693, 8.614, 8.084], [0.993, 9.976, 6.609], [2.249, 8.833, 2.13], [9.997, 8.266, 1.043]]}}, "structure_relaxed_by_dft": {"cubic_cell_side_angstrom": 10.426, "positions_angstrom": {"Al": [[4.865, 7.321, 1.533], [1.787, 9.268, 9.55]], "N": [[5.369, 6.336, 2.949], [2.149, 7.478, 9.563], [5.982, 8.016, 0.257], [3.004, 9.571, 3.498], [8.945, 6.815, 5.036], [1.766, 5.121, 0.565], [6.211, 4.977, 8.954], [3.664, 4.014, 2.131], [7.697, 9.211, 4.511], [4.462, 5.945, 0.118], [8.771, 4.467, 9.598], [10.392, 6.146, 8.173], [0.014, 0.498, 7.879], [3.369, 2.045, 4.354], [2.251, 9.841, 0.796], [3.135, 2.479, 7.148], [3.938, 3.277, 9.825], [1.181, 1.02, 2.942], [6.611, 10.191, 1.977], [10.05, 3.661, 1.494], [9.871, 6.612, 0.506], [9.318, 1.571, 10.242], [8.535, 8.855, 1.614], [7.36, 2.478, 8.218], [3.339, 5.079, 4.741], [6.087, 6.024, 5.714], [2.714, 10.172, 6.154], [0.012, 9.495, 5.185], [7.676, 10.022, 9.31], [1.848, 2.33, 0.816], [6.403, 8.599, 6.913], [7.756, 7.143, 8.984], [0.921, 1.406, 5.642], [0.517, 4.956, 5.605], [4.194, 7.624, 5.414], [8.341, 4.804, 6.925], [3.07, 7.419, 1.73], [4.096, 1.139, 1.791]], "O": [[8.999, 2.152, 6.056], [7.179, 0.442, 6.596], [1.451, 3.609, 3.307], [4.924, 7.078, 8.198], [2.89, 0.798, 9.34], [6.469, 2.636, 5.559], [9.135, 0.631, 3.381], [1.376, 7.068, 4.77], [6.098, 4.217, 1.107], [2.409, 6.235, 7.124], [0.625, 8.45, 2.22], [5.39, 4.053, 3.809], [0.034, 5.854, 2.908], [0.154, 3.358, 7.722], [6.345, 1.695, 0.277], [7.862, 4.413, 4.258], [6.676, 2.127, 2.92], [5.19, 1.078, 8.506], [1.241, 8.689, 7.712], [10.284, 9.267, 10.035], [8.942, 8.683, 7.069], [5.112, 10.103, 4.994]], "Si": [[2.79, 3.722, 0.666], [5.828, 1.259, 1.785], [6.648, 1.22, 9.183], [0.006, 6.172, 4.468], [0.852, 2.561, 2.19], [2.791, 6.504, 0.332], [5.946, 6.721, 9.444], [0.252, 5.317, 1.407], [7.133, 9.176, 0.651], [2.841, 0.937, 0.57], [1.428, 7.041, 8.128], [6.726, 3.239, 4.101], [6.527, 9.729, 5.652], [2.718, 1.528, 5.891], [9.025, 8.516, 5.42], [5.18, 4.411, 10.135], [3.676, 9.236, 5.058], [3.79, 2.0, 8.553], [3.058, 3.681, 3.724], [9.37, 3.155, 0.055], [10.371, 1.955, 6.93], [8.031, 9.891, 2.949], [9.171, 6.189, 9.422], [10.102, 4.813, 7.081], [7.497, 1.997, 6.595], [2.069, 5.791, 5.605], [0.148, 0.523, 4.229], [7.578, 4.185, 8.366], [2.999, 0.854, 3.176], [5.367, 7.296, 6.666], [7.73, 5.566, 5.476], [5.165, 4.76, 2.33], [4.758, 6.157, 4.545], [9.507, 0.219, 9.344], [7.666, 8.584, 8.065], [0.993, 9.959, 6.593], [2.246, 8.8, 2.136], [9.976, 8.245, 1.038]]}}, "run_times": ["melt and quench on the learned potential PET-MAD-S 1.6 (with VASP's single points, to correct its pressure), 6 runs (100 to 102 atoms): 5,950 to 8,630 s each on 4 vCPUs (AMD EPYC).", "r²SCAN+rVV10 relaxation in VASP, 6 runs (100 to 102 atoms): 235 to 438 s each on 16 vCPUs (AMD EPYC, Intel Xeon).", "r²SCAN response to a field in VASP, 4 runs (100 atoms): 454 to 1,064 s each on 16 vCPUs (AMD EPYC, Intel Xeon).", "r²SCAN+rVV10 force constants in VASP, 4 runs (100 atoms): 314 to 629 s each on 16 vCPUs (AMD EPYC, Intel Xeon).", "r²SCAN+rVV10 elastic constants in VASP, 6 runs (100 to 102 atoms): 580 to 831 s each on 16 vCPUs (AMD EPYC, Intel Xeon).", "HSE06 levels in VASP, 4 runs (100 atoms): 83 to 134 s each on 16 vCPUs (AMD EPYC, Intel Xeon).", "r²SCAN optical spectrum in VASP, 4 runs (100 atoms): 306 to 553 s each on 16 vCPUs (AMD EPYC, Intel Xeon)."]}